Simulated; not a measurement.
{"formula": "SrNiGe3", "space_group": "I4mm", "property": "dilute substitutional solute", "of": {"solute": "Zr"}, "method": {"name": "r²SCAN supercell, relaxed in a fixed cell and corrected for its strain", "program": "dft", "known_error": "In pure non-magnetic metals, plain r²SCAN missed 22 measured heats of solution by 0.13 eV on average and up to 0.5, 32 changes of volume by 0.6 Å³ and up to 3.8, with transition metals' the worst, and 18 bindings with a vacancy by 0.07 eV and up to 0.2, and all three heats at saturation were 0.3 to 0.7 eV too high; no compound was checked."}, "notes": ["One atom of Zr took the place of one of Sr or Ge or Ni in a supercell of 50 atoms that repeats every 9.8 Å, and the atoms were relaxed in the fixed cell. Each of four unlike sites was calculated.", "An element's sites are numbered in the order in which the structure lists them."], "values": {"replaces": "Sr", "heat_of_solution_from_its_element_eV": -0.43, "chemical_potential_of_the_replaced_atom_for_that_heat_from_its_element_eV": -1.79, "heat_of_solution_at_saturation_eV": 1.62, "change_of_volume_Å3_per_solute_atom": -9.6}, "structure": {"cell": {"a": 4.364, "c": 9.976}, "sites": [["Sr", "2a", 0, 0, 0], ["Ni", "2a", 0, 0, 0.3484], ["Ge", "2a", 0, 0, 0.586], ["Ge", "4b", 0, 0.5, 0.249]], "relaxed_in": "r²SCAN", "starting_structure": "a calculated one from the Open Quantum Materials Database"}, "ground_state": {"method": "r²SCAN", "program": "dft", "energy_above_hull_meV_per_atom": 0, "magnetic_order": "none"}, "notes_on_the_results": {"notes": ["Its heat of solution on Sr is −0.43 eV, counted from ω-Zr (space group P6/mmm, lower in r²SCAN than its usual form), so dissolving it gives off heat. That is for the growth of the host that favours the solute most, with a chemical potential, counted from the element at 0 K, of −1.79 eV for Sr, in equilibrium with elemental Ge and solid NiGe from the Materials Project. The heat would be 0.11 eV on Ge2, 1.15 eV on Ge1 and 1.47 eV on Ni, in the growth that favours each. So those differences needn't be site preferences. The Zr prefers the site of Sr to that of Ge2 by 0.66 eV where the host is grown poorest in Sr, the site of Sr to that of Ge2 by 0.23 eV where it is poorest in Ge, and the site of Sr to that of Ge2 by 0.59 eV where it is poorest in Ni. At saturation the heat on Sr is 1.62 eV, with chemical potentials, counted from the elements at 0 K, of −1.99 eV for Zr and −1.72 eV for Sr, in equilibrium with elemental Ge, solid SrGe₂ from the Materials Project and solid Zr₃Ni₄Ge₄ (structure by analogy). That heat depends on how stable solid Zr₃Ni₄Ge₄ really is, for which only a predicted structure was used. The higher the heat at saturation, the less dissolves.", "With the Zr on Sr, relaxing moves the nearest atoms: 12 Ge by between 0.11 Å inwards and 0.02 Å outwards; 5 Ni by 0.04 Å inwards on average. The Zr ends 0.49 Å off the site, and as nearest neighbours has 12 Ge at 2.96 to 3.62 Å and 5 Ni at 2.98 to 3.65 Å. By the cell's stress and the host's bulk modulus, each atom of Zr would shrink the crystal by 9.6 Å³, or 50% of a mean atom's volume. For the fixed cell's strain, 0.02 eV has been taken off its energy there. The Zr has next to no moment.", "On Ge2 the Zr would change the volume by +9.5 Å³, and has 2 Ni at 2.52 Å and 6 Ge at 2.71 to 3.00 Å. On Ge1 it would change the volume by +9.7 Å³, and has 1 Ni at 2.67 Å and 4 Ge at 2.71 Å. On Ni it would change the volume by +28.0 Å³, and has 5 Ge at 2.61 to 2.65 Å.", "No site between the atoms was calculated. Each cell was relaxed again after the Zr had been pushed 0.3 Å off its place, so that no symmetry could hold it. That gained no more than 0.02 eV. A lower form may still have been missed. Zero-point motion and the entropy of vibrations are left out."]}, "run_times": {"this_property": ["Choice of a supercell: 3 s on 16 vCPUs (AMD EPYC).", "r²SCAN single point, 11 runs: from 16 s (5 atoms, 1,500 k-points) to 5.7 min (50 atoms, 150 k-points) on 16 vCPUs, summing to 23 min.", "r²SCAN relaxation in a fixed cell, 12 runs (50 atoms, 18 k-points): from 52 s (5 steps) to 79 s (6 steps) on 16 vCPUs, summing to 13 min.", "Together these used 9.4 vCPU-hours.", "Its runs, timed or not, include those on the perfect crystal, but not any shared ones behind its elements' energies and its competing phases."]}}